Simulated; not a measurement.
{"formula": "Ta2NbRh", "space_group": "P4/mmm", "property": "relaxed structure and formation energy", "method": {"name": "r²SCAN", "program": "dft", "known_error": "On alloys and other crystals with few anions or none in our tests, it missed measured formation enthalpies by 0.05 eV per atom and volumes by 1.5% on average. Its competing phases and elements may have used any of our builds. Put on one zero, their energies agreed within 0.13 meV per atom in nine of ten, but about one magnetic run in fifty ended in another state."}, "notes": ["A learned potential took the relaxation's first steps, and DFT finished it. No distortion of lower symmetry was looked for, except any that an order of spins or orbitals brings, so the crystal may be unstable against one.", "The values with spin–orbit coupling rest on a further run, with no atom moved. All the others leave it out.", "The hull is built from a list of measured and predicted phases of these elements, in the same method. Most of those were relaxed by a learned potential and then loosely by DFT, which in a few left the potential's cell as it was.", "In our tests the cohesive energies of 22 transition metals missed by 0.4 eV per atom on average, and a compound carries its elements' errors in proportion.", "The states at the Fermi level are averaged over about 0.1 eV.", "The formation energy is relative to bcc Ta, bcc Nb and fcc Rh."], "structure": {"cell": {"a": 3.252, "c": 6.388}, "sites": [["Ta", "2g", 0, 0, 0.2526], ["Nb", "1c", 0.5, 0.5, 0], ["Rh", "1d", 0.5, 0.5, 0.5]], "relaxed_in": "r²SCAN", "before_relaxation": {"source": "a calculated one from the Open Quantum Materials Database", "space_group": "P4/mmm", "cell": {"a": 3.27, "c": 6.407}, "sites": [["Ta", "2g", 0, 0, 0.2524], ["Nb", "1c", 0.5, 0.5, 0], ["Rh", "1d", 0.5, 0.5, 0.5]]}}, "values": {"formation_energy_eV_per_atom": -0.283, "energy_above_hull_meV_per_atom": 67, "cohesive_energy_eV_per_atom": 7.23, "band_gap_eV": 0.0, "states_at_fermi_level_per_eV_per_atom": 0.82, "unenhanced_sommerfeld_coefficient_mJ_per_K2_per_mol_of_atoms": 1.93, "density_g_per_cm3": 13.71, "volume_Å3_per_atom": 16.89, "magnetic_order": "none", "formation_energy_with_spin_orbit_eV_per_atom": -0.288, "band_gap_with_spin_orbit_eV": 0.0, "states_at_fermi_level_with_spin_orbit_per_eV_per_atom": 0.83, "dimensions_of_bonding": 3, "is_polar": false, "nearest_neighbours_Å": {"Ta–Rh": 2.79, "Ta–Nb": 2.81}, "neighbours": {"Ta": "4 Rh at 2.79 Å, 4 Nb at 2.81 Å and 6 Ta (1 at 3.16, 1 at 3.23 and 4 at 3.25 Å)", "Nb": "8 Ta at 2.81 Å, 2 Rh at 3.19 Å and 4 Nb at 3.25 Å", "Rh": "8 Ta at 2.79 Å, 2 Nb at 3.19 Å and 4 Rh at 3.25 Å"}, "lowest_mixture_of_other_formulas": [{"formula": "Ta3Nb3Rh2", "space_group": "Pmm2", "share_of_atoms": 0.5, "formation_energy_eV_per_atom": -0.342, "structure_is_from": "OQMD"}, {"formula": "Ta5NbRh2", "space_group": "P-4m2", "share_of_atoms": 0.5, "formation_energy_eV_per_atom": -0.357, "structure_is_from": "OQMD"}], "energy_above_that_mixture_meV_per_atom": 67}, "notes_on_the_results": {"notes": ["Another structure of this formula, one from OQMD in space group Ama2, lies 66 meV per atom below the crystal. That structure has a formation energy of −0.349 eV per atom and 17.0 Å³ per atom, and is listed with 8 atoms in its primitive cell. On its own mesh of k-points, that structure's gap is zero in r²SCAN.", "No lower state came from starting with parallel or opposed spins."]}, "run_times": {"relaxation_and_ground_state": ["The learned potential PET-MAD, first guess at the structure, which DFT may not use (4 atoms): 12 s on 4 vCPUs (AMD EPYC).", "r²SCAN single point, 10 runs: from 4 s (4 atoms, 486 k-points, light settings) to 18 s (8 atoms, 256 k-points, spin-polarised, light settings) on 4 vCPUs (Intel Xeon), summing to 99 s.", "r²SCAN relaxation (4 atoms, 512 k-points, 4 steps): 7 s on 4 vCPUs (Intel Xeon).", "r²SCAN relaxation (4 atoms, 3,150 k-points, 5 steps): 10 s on 16 vCPUs (Intel Xeon).", "r²SCAN single point with band energies (4 atoms, 648 k-points, bands at 277 k-points): 8 s on 4 vCPUs (Intel Xeon).", "r²SCAN single point with density of states (4 atoms, 1,944 k-points): 14 s on 4 vCPUs (Intel Xeon).", "r²SCAN+SOC single point with density of states (4 atoms, 1,944 k-points): 22 s on 16 vCPUs (Intel Xeon).", "Together these used 18 vCPU-minutes."]}}